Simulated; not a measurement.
{"property": "the equilibrium shape of a monolayer island, and the repulsion between steps, from series of vicinal faces", "crystal": "bcc W", "terrace": "(110)", "series": ["Steps on W(110), by the step's direction"], "method": "Plane-wave PAW DFT in VASP 6.6.1, in r²SCAN+rVV10, PBEsol, RPBE and LDA, with the dataset W_sv (made for PBE), a cutoff of 400 eV and 0.3 eV of first-order Methfessel–Paxton smearing, from which the energies are extrapolated to none. In rVV10, b is 11.95. PBEsol relaxed the atoms, keeping their symmetry, until no force passed 0.010 eV/Å, with rough real-space projectors and 12 to 45 k-points in the whole zone. Each method's energy is a single point on that structure, stretched to the method's own bulk lattice, on 64 to 253 k-points in PBEsol and as dense a mesh in the others. Each slab's energy includes a small correction for the truncation of its Ewald sum. The runs have no spin. There is no spin–orbit, zero-point or thermal term. No reconstruction was tried, though some real faces and edges have one. The slabs are about 18 Å thick.", "definitions": "A step's energy is that of a vicinal face, which is a regular staircase of steps one layer high, less that of its terraces, from flat slabs, for each length of step. Where an edge can end in several ways the lowest counts. Elastic and dipolar forces between steps add a strength over the squared width to the lone step's energy. The fit takes that form. Its ± adds in quadrature its standard error, from few points, and its change when the terraces' energy comes from the two flat slabs of the nearest thicknesses in place of a line through all. It leaves out other errors that the points share. These terraces are narrow, and electronic interactions, which can have either sign, may outweigh that term, so a strength isn't resolved if it's within about three errors of zero, or if the energies change little more with the width than in the numerical checks. The ratios and the shape use each step's widest terraces, and not the fit. The shape is Wulff's construction for a large island one layer high at 0 K, from these directions alone. At real temperatures kinks round its corners.", "known_errors": "This method missed our check against eight ratios of step energies from measured island shapes, which are at finite temperature. r²SCAN+rVV10's median error was 14% (PBEsol 12%, LDA 10%, RPBE 21%), against our mark of 5%, and 15% for guessing that all steps are alike. It was within 7% on Cu(111), Cu(100), Al(111) and Pb(111), and 22% high on Pt(111). Those figures are for Al's first slabs, which were 18 Å thick. At 24 Å, with a denser k-mesh and wider smearing, r²SCAN+rVV10's ratio for Al(111) goes from 3% low to 7% low, which puts the wrong step lowest. In PBEsol tests, steps' energies on Cu(111), Cu(100), Ru(0001), Mo(110) and Ir(111) stayed within ±1.5% in slabs 16 to 24 Å thick. Al's were up to 17% higher at 18 Å than at 24 Å with a denser k-mesh and wider smearing. From 24 to 36 Å, four of Al's then stayed within ±3%. One on Ir(110) varied by ±9% from 18 to 30 Å, one on Pb(100) by ±10% from 18 to 24 Å, and one on Pb(111) by ±13% from 18 to 36 Å. On wide terraces of Cu and Ag, a k-mesh 1.7 times as dense each way moved them by 1 to 3%. So a ratio within about 5% of one isn't resolved.", "steps": {"the step along [1-11]": {"vicinal_faces": ["(3 2 -1)", "(4 3 -1)", "(5 4 -1)", "(6 5 -1)"], "terraces'_widths_in_PBEsol_ang": [6.4, 9.0, 11.6, 14.2], "energies_meV_per_ang": {"r²SCAN+rVV10": [216.9, 212.3, 212.0, 219.7], "PBEsol": [205.8, 200.8, 200.9, 209.1], "RPBE": [177.0, 174.0, 172.4, 179.7], "LDA": [206.2, 201.6, 202.7, 211.4]}, "each_one's_largest_change_in_PBEsol_on_a_thinner_slab_or_a_coarser_k_mesh_meV_per_ang": [9.9, 8.0, 2.7, 3.3], "fitted_lone_step's_energy_meV_per_ang": {"r²SCAN+rVV10": "215.1 ± 5.7", "PBEsol": "204.3 ± 4.9", "RPBE": "175.7 ± 4.0", "LDA": "206.7 ± 5.6"}, "fitted_strength_of_repulsion_meV_ang": {"r²SCAN+rVV10": "11 ± 326", "PBEsol": "-7 ± 336", "RPBE": "8 ± 278", "LDA": "-97 ± 361"}, "sides_that_symmetry_makes_alike": 4, "share_of_the_island's_outline_percent": {"r²SCAN+rVV10": 84, "PBEsol": 82, "RPBE": 86, "LDA": 82}}, "the step along [001]": {"vicinal_faces": ["(310)", "(210)", "(320)", "(750)"], "terraces'_widths_in_PBEsol_ang": [4.5, 6.7, 11.2, 13.4], "energies_meV_per_ang": {"r²SCAN+rVV10": [303.0, 324.4, 321.9, 319.4], "PBEsol": [285.7, 302.4, 298.7, 296.9], "RPBE": [255.4, 272.5, 270.6, 267.7], "LDA": [287.9, 303.4, 299.9, 298.8]}, "each_one's_largest_change_in_PBEsol_on_a_thinner_slab_or_a_coarser_k_mesh_meV_per_ang": [4.9, 1.8, 0.7, 5.5], "fitted_lone_step's_energy_meV_per_ang": {"r²SCAN+rVV10": "325.7 ± 5.9", "PBEsol": "301.8 ± 4.5", "RPBE": "273.2 ± 4.3", "LDA": "303.0 ± 4.4"}, "fitted_strength_of_repulsion_meV_ang": {"r²SCAN+rVV10": "-399 ± 188", "PBEsol": "-272 ± 158", "RPBE": "-316 ± 155", "LDA": "-253 ± 144"}, "sides_that_symmetry_makes_alike": 2, "share_of_the_island's_outline_percent": {"r²SCAN+rVV10": 10, "PBEsol": 11, "RPBE": 9, "LDA": 12}}, "the step along [1-10]": {"vicinal_faces": ["(3 3 -2)", "(5 5 -2)", "(7 7 -2)", "(9 9 -2)"], "terraces'_widths_in_PBEsol_ang": [4.7, 7.9, 11.0, 14.2], "energies_meV_per_ang": {"r²SCAN+rVV10": [241.7, 245.4, 246.4, 252.1], "PBEsol": [231.0, 234.3, 235.3, 238.6], "RPBE": [200.5, 203.2, 203.7, 207.5], "LDA": [230.1, 234.3, 236.6, 239.7]}, "each_one's_largest_change_in_PBEsol_on_a_thinner_slab_or_a_coarser_k_mesh_meV_per_ang": [3.8, 4.7, 9.4, 4.5], "fitted_lone_step's_energy_meV_per_ang": {"r²SCAN+rVV10": "250.1 ± 3.6", "PBEsol": "237.7 ± 1.4", "RPBE": "206.3 ± 1.6", "LDA": "239.1 ± 2.1"}, "fitted_strength_of_repulsion_meV_ang": {"r²SCAN+rVV10": "-202 ± 98", "PBEsol": "-157 ± 51", "RPBE": "-140 ± 60", "LDA": "-209 ± 58"}, "sides_that_symmetry_makes_alike": 2, "share_of_the_island's_outline_percent": {"r²SCAN+rVV10": 6, "PBEsol": 6, "RPBE": 5, "LDA": 7}}}, "lowest_step": {"r²SCAN+rVV10": "the step along [1-11]", "PBEsol": "the step along [1-11]", "RPBE": "the step along [1-11]", "LDA": "the step along [1-11]"}, "ratios_of_energies_to_that_of_the step along [1-11]": {"the step along [001]": {"r²SCAN+rVV10": 1.45, "PBEsol": 1.42, "RPBE": 1.49, "LDA": 1.41}, "the step along [1-10]": {"r²SCAN+rVV10": 1.15, "PBEsol": 1.14, "RPBE": 1.15, "LDA": 1.13}}, "island's_greatest_width_divided_by_its_least": {"r²SCAN+rVV10": 1.47, "PBEsol": 1.44, "RPBE": 1.5, "LDA": 1.43}, "bulk_lattices_ang": {"r²SCAN+rVV10": {"a": 3.168}, "PBEsol": {"a": 3.156}, "RPBE": {"a": 3.198}, "LDA": {"a": 3.142}}, "run_times": ["r²SCAN+rVV10 fit of a bulk lattice, in VASP (1 atoms): 93 s on 16 vCPUs (AMD EPYC).", "PBEsol fit of a bulk lattice, in VASP (1 atoms): 35 s on 16 vCPUs (AMD EPYC).", "RPBE fit of a bulk lattice, in VASP (1 atoms): 32 s on 16 vCPUs (AMD EPYC).", "LDA fit of a bulk lattice, in VASP (1 atoms): 31 s on 16 vCPUs (AMD EPYC).", "PBEsol relaxation of a slab, in VASP, 22 runs (4 to 29 atoms): 113 to 1,343 s each on 16 vCPUs (AMD EPYC, Intel Xeon).", "r²SCAN+rVV10 single point of a slab, in VASP, 22 runs (4 to 29 atoms): 203 to 4,103 s each on 16 vCPUs (AMD EPYC, Intel Xeon).", "PBEsol single point of a slab, in VASP, 27 runs (4 to 29 atoms): 134 to 1,878 s each on 16 vCPUs (AMD EPYC, Intel Xeon).", "RPBE single point of a slab, in VASP, 14 runs (4 to 28 atoms): 177 to 2,451 s each on 16 vCPUs (AMD EPYC, Intel Xeon).", "LDA single point of a slab, in VASP, 14 runs (4 to 28 atoms): 132 to 2,040 s each on 16 vCPUs (AMD EPYC, Intel Xeon).", "PBEsol relaxation of a slab, in VASP, 11 runs (32 to 73 atoms): 550 to 3,521 s each on 32 vCPUs (AMD EPYC).", "r²SCAN+rVV10 single point of a slab, in VASP, 11 runs (32 to 73 atoms): 479 to 7,847 s each on 32 vCPUs (AMD EPYC, Intel Xeon).", "PBEsol single point of a slab, in VASP, 18 runs (32 to 73 atoms): 679 to 5,490 s each on 32 vCPUs (AMD EPYC, Intel Xeon).", "RPBE single point of a slab, in VASP, 7 runs (36 to 73 atoms): 1,144 to 4,893 s each on 32 vCPUs (AMD EPYC, Intel Xeon).", "LDA single point of a slab, in VASP, 7 runs (36 to 73 atoms): 1,178 to 3,736 s each on 32 vCPUs (AMD EPYC, Intel Xeon)."]}